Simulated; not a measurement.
{"material": "amorphous Zr₀.₉Y₀.₁O₁.₉₅ on AlGaAs₂", "family": "amorphous insulators on silicon, germanium and other cubic channels", "design": {"channel": "AlGaAs2", "host": "Zr", "guest": "Y", "share": 0.1, "nitrogen": 0}, "what": "one cell of amorphous Zr₀.₉Y₀.₁O₁.₉₅", "formula": "Y4Zr31O68", "method": "Quenched from the melt with the learned potential PET-MAD, which also gave the vibrations, and relaxed with its cell in r²SCAN (our DFT code). The gap with vibrations is from one snapshot, so its difference from the gap at rest is noisy. A gap is at Γ. It passes over one filled level for every 20 anions, and up to as many empty ones that are spread over fewer than ten atoms. The optical permittivity is from r²SCAN in VASP.", "check_against_measurements": {"summary": "This method failed its check, against internal photoemission from one group on 12 channels and photoemission from seven groups on silicon. Between channels, a change in the insulator's conduction edge over the channel's valence edge was 0.68 eV off (root mean square), where 0.5 was allowed and predicting no change gives 0.70. A change of insulator was 0.69 eV off for electrons, against 0.64, and 0.87 for holes, against 0.92. Without silica, both were about twice as far off as predicting no change. Against internal photoemission, the conduction edges of insulators other than silica lay 0.5 eV too low on silicon, on average, and 0.5 eV too high on germanium. Barriers for holes were 0.7 eV too high on average, and Al₂O₃'s and HfO₂'s on silicon 0.9 to 2.3 eV too high. Nine of the alloy channels weren't compared, SiGe among them. The channel's gap, which the barrier for electrons subtracts, is unchecked, as are the density, the permittivity and the bonds.", "properties": {}}, "caveats": ["By our own rule, a cell is partly crystallised if its cations' strongest Bragg peak is over half a perfect crystal's. Glassy ones have 0.15 to 0.4 of it, and some lie between.", "The hybrid's gaps of these glasses can miss those of real films by about 2 eV either way. Silica's is 9.9 eV against a measured 8.9 (Afanas'ev and Stesmans, 2000)."], "quench_ps": 13.8, "partly_crystallised": false, "density_g_cm3": 5.21, "optical_permittivity_zz": 4.398, "gap_ev": {"r2scan": 4.275, "hse06": 5.335, "dielectric_dependent_pbe0": 5.887, "dielectric_dependent_pbe0_with_vibrations": 5.517}, "cations": {"Y": {"anions_around": 7.75, "median_bond_angstrom": 2.317}, "Zr": {"anions_around": 6.419, "median_bond_angstrom": 2.122}}, "largest_force_left_ev_angstrom": 0.055, "structure_from_learned_potential": {"lattice_angstrom": [[11.079, 0.0, 0.0], [0.0, 11.079, 0.0], [0.0, 0.0, 11.079]], "sites_fractional": [["O", 0.2366, 0.6491, 0.4191], ["O", 0.4865, 0.7213, 0.3715], ["O", 0.7025, 0.5716, 0.2963], ["Zr", 0.7254, 0.1559, 0.2427], ["O", 0.1046, 0.8474, 0.8235], ["O", 0.7896, 0.2771, 0.3671], ["Zr", 0.7495, 0.3212, 0.9419], ["O", 0.9671, 0.0759, 0.7145], ["O", 0.5004, 0.1611, 0.5345], ["Zr", 0.9522, 0.3376, 0.4232], ["O", 0.1084, 0.7, 0.6333], ["O", 0.36, 0.2657, 0.0194], ["O", 0.4902, 0.4854, 0.3518], ["Y", 0.3841, 0.0213, 0.6038], ["O", 0.8887, 0.1527, 0.1777], ["Zr", 0.2202, 0.3353, 0.1266], ["O", 0.9285, 0.4975, 0.2748], ["Zr", 0.5875, 0.8825, 0.3588], ["O", 0.0526, 0.4771, 0.7481], ["Zr", 0.3392, 0.3242, 0.8429], ["Zr", 0.9553, 0.7743, 0.7127], ["O", 0.4541, 0.4811, 0.1069], ["Zr", 0.5181, 0.0947, 0.9416], ["O", 0.7392, 0.0158, 0.364], ["O", 0.3593, 0.0304, 0.0157], ["Zr", 0.4844, 0.6221, 0.7778], ["O", 0.1084, 0.3323, 0.3241], ["O", 0.8405, 0.7211, 0.1023], ["O", 0.6021, 0.8069, 0.1807], ["O", 0.6435, 0.609, 0.0594], ["Zr", 0.5318, 0.6164, 0.211], ["O", 0.7547, 0.1337, 0.6149], ["Zr", 0.1777, 0.503, 0.6137], ["O", 0.2239, 0.4526, 0.9513], ["Zr", 0.6035, 0.2261, 0.6695], ["O", 0.9546, 0.6607, 0.8531], ["O", 0.9888, 0.1379, 0.4344], ["Zr", 0.2008, 0.9908, 0.9284], ["Y", 0.999, 0.7991, 0.0063], ["O", 0.2354, 0.5104, 0.1919], ["Y", 0.8559, 0.472, 0.6869], ["Zr", 0.2608, 0.7879, 0.7245], ["Zr", 0.0555, 0.2377, 0.7398], ["Zr", 0.4088, 0.2859, 0.4289], ["O", 0.574, 0.2773, 0.9486], ["Zr", 0.6876, 0.7781, 0.9965], ["O", 0.951, 0.3049, 0.8688], ["O", 0.8257, 0.8775, 0.9084], ["Zr", 0.6369, 0.7932, 0.63], ["Zr", 0.1105, 0.5468, 0.315], ["Zr", 0.42, 0.8903, 0.1217], ["Zr", 0.8067, 0.5428, 0.1381], ["O", 0.457, 0.8009, 0.7099], ["O", 0.3111, 0.4291, 0.4977], ["O", 0.5716, 0.2676, 0.3105], ["O", 0.716, 0.3528, 0.7627], ["O", 0.713, 0.7823, 0.4573], ["O", 0.9601, 0.3128, 0.6031], ["O", 0.5548, 0.9106, 0.9834], ["O", 0.643, 0.7076, 0.8251], ["O", 0.4553, 0.4447, 0.7959], ["O", 0.3866, 0.7116, 0.1489], ["O", 0.1507, 0.9529, 0.3328], ["O", 0.043, 0.3576, 0.0717], ["O", 0.5913, 0.1236, 0.1163], ["O", 0.2244, 0.8322, 0.0413], ["Zr", 0.9947, 0.1755, 0.0356], ["O", 0.2188, 0.3285, 0.7008], ["O", 0.3491, 0.2772, 0.2533], ["O", 0.8107, 0.466, 0.4947], ["O", 0.7954, 0.8983, 0.6695], ["O", 0.7058, 0.3628, 0.1293], ["O", 0.3339, 0.676, 0.8763], ["O", 0.8125, 0.1496, 0.9511], ["O", 0.4365, 0.18, 0.7731], ["O", 0.1566, 0.173, 0.8893], ["O", 0.0273, 0.9995, 0.9993], ["O", 0.025, 0.7092, 0.3318], ["O", 0.1485, 0.1598, 0.1524], ["O", 0.8447, 0.4813, 0.9675], ["O", 0.3237, 0.6119, 0.6518], ["Zr", 0.1328, 0.8151, 0.4435], ["Zr", 0.1507, 0.1305, 0.3362], ["O", 0.6326, 0.0693, 0.7984], ["O", 0.5706, 0.3681, 0.5453], ["O", 0.0471, 0.5017, 0.4861], ["O", 0.9755, 0.8748, 0.5253], ["Zr", 0.8109, 0.0306, 0.8066], ["O", 0.4419, 0.9632, 0.2798], ["Zr", 0.508, 0.3135, 0.1324], ["Zr", 0.0312, 0.4884, 0.9302], ["Zr", 0.8617, 0.0261, 0.5159], ["Y", 0.8543, 0.6525, 0.4255], ["O", 0.5476, 0.9228, 0.5351], ["O", 0.8419, 0.6612, 0.6279], ["O", 0.0817, 0.6224, 0.0528], ["O", 0.5604, 0.6212, 0.6001], ["Zr", 0.4126, 0.5976, 0.4801], ["O", 0.2672, 0.8682, 0.5567], ["O", 0.2962, 0.9673, 0.7759], ["Zr", 0.2651, 0.6321, 0.0405], ["Zr", 0.6632, 0.4115, 0.3994], ["O", 0.2776, 0.1533, 0.4651]]}, "structure_after_r2scan": {"lattice_angstrom": [[11.116, 0.123, -0.092], [0.123, 11.045, 0.161], [-0.092, 0.161, 11.092]], "sites_fractional": [["O", 0.236, 0.6446, 0.4189], ["O", 0.4882, 0.7217, 0.3729], ["O", 0.7019, 0.57, 0.2961], ["Zr", 0.7302, 0.1649, 0.2378], ["O", 0.1008, 0.8433, 0.8216], ["O", 0.7898, 0.2766, 0.37], ["Zr", 0.7497, 0.3249, 0.9398], ["O", 0.9776, 0.0802, 0.7364], ["O", 0.4997, 0.1601, 0.5406], ["Zr", 0.9508, 0.3353, 0.4284], ["O", 0.1081, 0.6985, 0.6316], ["O", 0.3668, 0.2634, 0.0215], ["O", 0.488, 0.4876, 0.3472], ["Y", 0.3845, 0.0132, 0.5992], ["O", 0.8977, 0.1526, 0.1859], ["Zr", 0.2207, 0.3263, 0.1232], ["O", 0.9294, 0.4947, 0.2767], ["Zr", 0.5841, 0.8846, 0.3525], ["O", 0.0559, 0.4753, 0.7492], ["Zr", 0.3417, 0.3251, 0.8436], ["Zr", 0.9552, 0.7733, 0.7094], ["O", 0.4461, 0.4914, 0.098], ["Zr", 0.522, 0.0996, 0.9458], ["O", 0.7346, 0.0188, 0.3595], ["O", 0.3603, 0.0339, 0.0004], ["Zr", 0.4858, 0.6254, 0.7772], ["O", 0.1057, 0.3264, 0.3318], ["O", 0.8435, 0.7143, 0.1001], ["O", 0.5997, 0.8041, 0.1803], ["O", 0.6417, 0.6093, 0.06], ["Zr", 0.5309, 0.6212, 0.2115], ["O", 0.7581, 0.1332, 0.6175], ["Zr", 0.1812, 0.503, 0.614], ["O", 0.225, 0.4468, 0.9505], ["Zr", 0.6029, 0.2245, 0.6728], ["O", 0.9511, 0.6598, 0.8541], ["O", 0.9841, 0.1346, 0.442], ["Zr", 0.1979, 0.9924, 0.9206], ["Y", 0.0012, 0.7987, 0.0053], ["O", 0.2299, 0.4984, 0.1925], ["Y", 0.8563, 0.4691, 0.6868], ["Zr", 0.2575, 0.7882, 0.7226], ["Zr", 0.0585, 0.2425, 0.7476], ["Zr", 0.409, 0.2853, 0.4271], ["O", 0.5752, 0.2855, 0.951], ["Zr", 0.6877, 0.7783, 0.9944], ["O", 0.9469, 0.3101, 0.8687], ["O", 0.8246, 0.8795, 0.913], ["Zr", 0.6417, 0.7918, 0.6275], ["Zr", 0.1115, 0.5402, 0.3169], ["Zr", 0.411, 0.8902, 0.1131], ["Zr", 0.8051, 0.5385, 0.1393], ["O", 0.4548, 0.8056, 0.7071], ["O", 0.3133, 0.4283, 0.4975], ["O", 0.5725, 0.2689, 0.3117], ["O", 0.7139, 0.3539, 0.7605], ["O", 0.7153, 0.7854, 0.4552], ["O", 0.9585, 0.3107, 0.6078], ["O", 0.5549, 0.9122, 0.9825], ["O", 0.6443, 0.7103, 0.8237], ["O", 0.4526, 0.4484, 0.7949], ["O", 0.3791, 0.7111, 0.1534], ["O", 0.1412, 0.9492, 0.3318], ["O", 0.0422, 0.3576, 0.0721], ["O", 0.5914, 0.1276, 0.1207], ["O", 0.2301, 0.8456, 0.0381], ["Zr", 0.9948, 0.1748, 0.0392], ["O", 0.2218, 0.3276, 0.7002], ["O", 0.3544, 0.2828, 0.2502], ["O", 0.809, 0.4649, 0.4954], ["O", 0.7983, 0.9006, 0.6724], ["O", 0.7077, 0.3586, 0.1323], ["O", 0.3369, 0.6771, 0.8767], ["O", 0.8138, 0.1522, 0.9575], ["O", 0.4405, 0.1828, 0.7784], ["O", 0.1601, 0.1828, 0.9013], ["O", 0.0271, 0.0012, 0.9968], ["O", 0.0231, 0.7047, 0.331], ["O", 0.1506, 0.1567, 0.1587], ["O", 0.8428, 0.4824, 0.9698], ["O", 0.3259, 0.6136, 0.6504], ["Zr", 0.1278, 0.8103, 0.4429], ["Zr", 0.1427, 0.1268, 0.3416], ["O", 0.6393, 0.0777, 0.8049], ["O", 0.5659, 0.3691, 0.5432], ["O", 0.048, 0.498, 0.489], ["O", 0.9711, 0.8739, 0.5237], ["Zr", 0.8177, 0.0343, 0.8099], ["O", 0.4347, 0.9603, 0.2707], ["Zr", 0.5075, 0.3189, 0.1318], ["Zr", 0.0306, 0.4921, 0.93], ["Zr", 0.8516, 0.0232, 0.5097], ["Y", 0.8534, 0.6502, 0.4228], ["O", 0.5495, 0.9223, 0.529], ["O", 0.8407, 0.6609, 0.627], ["O", 0.0957, 0.6243, 0.0429], ["O", 0.5621, 0.6234, 0.6024], ["Zr", 0.414, 0.5967, 0.4805], ["O", 0.2638, 0.8649, 0.5518], ["O", 0.2833, 0.9695, 0.764], ["Zr", 0.2784, 0.6138, 0.0403], ["Zr", 0.6615, 0.4103, 0.401], ["O", 0.2805, 0.1488, 0.4587]]}, "run_times": ["r²SCAN and HSE06 on the channel's crystal in our DFT code (8 atoms): 41 s on 16 vCPUs (AMD EPYC).", "melt, quench and vibrations of the glass with PET-MAD, 6 runs (103 atoms): 875 to 2,463 s each on 4 vCPUs (AMD EPYC, Intel Xeon).", "r²SCAN relaxation of the glass in our DFT code, 6 runs (103 atoms): 186 to 377 s each on 16 vCPUs (AMD EPYC).", "levels of the glass in our DFT code, once with HSE06 and twice with dielectric-dependent PBE0, 6 runs (103 atoms): 260 to 349 s each on 16 vCPUs (AMD EPYC, Intel Xeon).", "melt and quench of the insulator on the channel with PET-MAD, 10 runs (224 atoms): 934 to 1,354 s each on 16 vCPUs (AMD EPYC, Intel Xeon).", "r²SCAN relaxation of the stack in our DFT code, 10 runs (224 atoms): 198 to 638 s each on 16 vCPUs (AMD EPYC, Intel Xeon)."]}